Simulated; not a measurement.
{"formula": "HfCu4Sn", "space_group": "F-43m", "property": "orbital make-up of the electronic states", "method": {"name": "r²SCAN, with Löwdin's projections of the states", "program": "our DFT code", "known_error": "In our tests on 61 crystals, our DFT code and VASP agreed within 0.05 eV on a centre and 1 point on a share nine times in ten, but another choice of orbitals often changes a share by 10 to 60% of itself, and typically moves a centre by 0.1 eV, or by 0.3 for an early metal's d and 0.7 for a metal's p."}, "notes": ["Our DFT code projects the states on free atoms' orbitals, made orthogonal by Löwdin's method, and our own script averages over energy, so counts and shares are approximate.", "A shell's centre is the mean energy of the middle 80% of its filled states, over all its element's atoms, and its marks are the means around their 10% and 90% points. Its count includes its share of the bonds, so a formally empty shell has one too.", "Energies are from the Fermi level, and states are counted down to −12 eV, or −17 for Hf 5d, Sn 5s and Sn 5p. A shell may have gaps between its marks, so its centre is a mean and needn't be a level. Weight in a distant band can pull a mark far out, and the centre too.", "Densities of states are of both spins, and are converged to about 5%, except beside narrow peaks and in dips. Those at the Fermi level are averaged over about 0.1 eV, so beside a steep edge they take in its tail.", "The rest of the states lies in shells that aren't named, such as most elements' outer s, or in no orbital, as between the atoms. Most metals' empty p shells aren't projected on, so their neighbours' counts and shares take in part of that weight.", "These states are calculated without spin–orbit coupling, which would split Hf 5d and Sn 5p."], "values": {"filled_shells": {"Hf 5d": {"electrons_per_atom": 3.3, "centre_eV": -3.12, "lower_mark_eV": -6.8, "upper_mark_eV": -0.2}, "Cu 3d": {"electrons_per_atom": 9.7, "centre_eV": -3.81, "lower_mark_eV": -5.1, "upper_mark_eV": -2.6}, "Sn 5s": {"electrons_per_atom": 1.4, "centre_eV": -8.64, "lower_mark_eV": -10.5, "upper_mark_eV": -2.7}, "Sn 5p": {"electrons_per_atom": 3.2, "centre_eV": -4.3, "lower_mark_eV": -7.3, "upper_mark_eV": -1.5}}, "states_at_the_fermi_level_per_eV_per_atom": 0.72, "mean_states_per_eV_per_atom_in_ranges_from_the_fermi_level": {"−1.5 to 0 eV": 0.26, "−0.3 to 0 eV": 0.65, "0 to 0.3 eV": 0.69, "0 to 1.5 eV": 0.75}, "shares_at_the_fermi_level_percent": {"Hf 5d": 45, "Cu 3d": 17, "Sn 5p": 7, "Sn 5s": 2, "the rest": 29}, "states_at_the_fermi_level_per_eV_per_atom_of_its_element": {"Hf 5d": 1.94, "Cu 3d": 0.18, "Sn 5s": 0.11, "Sn 5p": 0.3}}, "structure": {"cell": {"a": 7.048}, "sites": [["Hf", "4a", 0, 0, 0], ["Cu", "16e", 0.6258, 0.6258, 0.6258], ["Sn", "4c", 0.25, 0.25, 0.25]], "relaxed_in": "r²SCAN", "starting_structure": "a calculated one from the Alexandria database"}, "ground_state": {"method": "r²SCAN", "program": "our DFT code", "energy_above_hull_meV_per_atom": 114, "magnetic_order": "none"}, "notes_on_the_results": {"notes": ["Within 1.5 eV of the Fermi level the density of states, per eV and atom and averaged over about 0.1 eV, is highest (1.32) at +1.05 eV. It stays above half of that from +0.58 to +1.23 eV. Within 1.5 eV of the Fermi level it is lowest (0.022) at −1.15 eV."]}, "run_times": {"this_property": ["Our DFT code, r²SCAN single point with density of states (6 atoms, 9×9×9 k-mesh, 16×16×16 k-mesh for the density of states): 65 s on 4 vCPUs (Intel Xeon)."]}}